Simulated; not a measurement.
{"formula": "YCo4B4", "space_group": "P4_2/nmc", "property": "relaxed structure and formation energy", "method": {"name": "r²SCAN", "program": "dft", "known_error": "On magnetic metals in our tests, it missed measured formation enthalpies by 0.08 eV per atom and volumes by 2% on average."}, "notes": ["A learned potential took the relaxation's first steps, and DFT finished it. No distortion of lower symmetry was looked for, except any that an order of spins or orbitals brings, so the crystal may be unstable against one.", "The hull is built from a list of measured and predicted phases of these elements, in the same method. Most of those were relaxed by a learned potential and then loosely by DFT, which in a few left the potential's cell as it was.", "In our tests the cohesive energies of 22 transition metals missed by 0.4 eV per atom on average, and a compound carries its elements' errors in proportion.", "The states at the Fermi level are averaged over about 0.1 eV.", "A real form can lie above another if it is made at high pressure or temperature. DFT can also misrank two forms, as r²SCAN puts rutile above anatase, and hcp Co above bcc.", "r²SCAN puts the magnetic metals Cr, Fe and Co too low in energy beside many of their compounds, so one that has been made can seem unstable, most of all where that element is among its competing phases. In our tests, the formation energies of CoSb, Co₂P, Zr₂Co, HfCo₂, FeGe, FeSi and Cr₃Si lay about 0.1 to 0.2 eV per atom above measured ones, but those of Pt's alloys with Cr or Fe (CrPt₃, FePt, FePt₃ and Fe₃Pt) lay about as far below.", "r²SCAN can give a metal moments that are too large, or that the real one lacks, and can choose the wrong order."], "caution": "Some of these results are doubtful; see the notes after them.", "values": {"formation_energy_eV_per_atom": -0.424, "energy_above_hull_meV_per_atom": 17, "cohesive_energy_eV_per_atom": 5.73, "band_gap_eV": 0.0, "states_at_fermi_level_per_eV_per_atom": 0.38, "unenhanced_sommerfeld_coefficient_mJ_per_K2_per_mol_of_atoms": 0.89, "density_g_per_cm3": 7.07, "volume_Å3_per_atom": 9.6, "magnetic_order": "antiferromagnetic", "kind_of_order_is_decided_in_this_method": false, "net_moment_μB_per_formula_unit": 0.0, "dimensions_of_bonding": 3, "is_polar": false, "nearest_neighbours_Å": {"B–B": 1.76, "Co–B": 2.04, "Y–Co": 2.82}, "neighbours": {"Y": "12 Co (4 at 2.82 and 8 at 2.95 Å) and 12 B (4 at 2.86 and 8 at 2.87 Å)", "Co": "5 B (2 at 2.04, 1 at 2.08 and 2 at 2.10 Å), 4 Co (1 at 2.45 and 3 at 2.54 Å) and 3 Y (1 at 2.82 and 2 at 2.95 Å)", "B": "1 B at 1.76 Å, 5 Co (2 at 2.04, 1 at 2.08 and 2 at 2.10 Å) and 3 Y (1 at 2.86 and 2 at 2.87 Å)"}, "lowest_mixture_of_other_formulas": [{"formula": "YCo2B2", "space_group": "I4/mmm", "share_of_atoms": 0.556, "formation_energy_eV_per_atom": -0.526, "structure_is_from": "the Materials Project"}, {"formula": "CoB", "space_group": "Pnma", "share_of_atoms": 0.444, "formation_energy_eV_per_atom": -0.287, "structure_is_from": "the Materials Project"}], "energy_above_that_mixture_meV_per_atom": -5}, "structure": {"origin_choice": 2, "cell": {"a": 4.995, "c": 6.929}, "sites": [["Y", "2a", 0.75, 0.25, 0.75], ["Co", "8g", 0.25, 0.5044, 0.6157], ["B", "8g", 0.25, 0.0743, 0.9099]], "relaxed_in": "r²SCAN", "before_relaxation": {"source": "a calculated one from the Materials Project", "space_group": "P4_2/nmc", "origin_choice": 2, "cell": {"a": 4.999, "c": 6.98}, "sites": [["Y", "2a", 0.75, 0.25, 0.75], ["Co", "8g", 0.25, 0.5041, 0.6123], ["B", "8g", 0.25, 0.0752, 0.9077]]}}, "notes_on_the_results": {"notes": ["The formation energy is relative to hcp Y (ferromagnetic in r²SCAN, unlike the real metal; the moments lower it by about 40 meV per atom), ferromagnetic fcc Co (lower in r²SCAN than its usual form) and α-rhombohedral B.", "The crystal lies 17 meV per atom above another structure of this formula, one built by analogy with a form of SmCo₄B₄, in space group P4_2/n. That structure has a formation energy of −0.441 eV per atom and 10.0 Å³ per atom, and is listed with 18 atoms in its primitive cell. On its own mesh of k-points, that structure's gap is zero in r²SCAN.", "The relaxed crystal is itself among the listed phases, one from the Materials Project, and the Materials Project or the COD lists a sample in its space group.", "The magnetic order is undecided, since the lowest states are too close to rank with confidence.", "In its magnetic order, a distortion strains the crystal by up to 0.5% and shifts atoms by up to 0.04 Å, which is averaged out in the structure that is given."]}, "run_times": {"relaxation_and_ground_state": ["r²SCAN single point, 5 runs (18 atoms): from 15 s (256 k-points, light settings) to 1.7 min (256 k-points, spin-polarised, light settings) on 4 vCPUs (AMD EPYC), summing to 4.7 min.", "r²SCAN single point, 18 runs (spin-polarised): from 20 s (36 atoms, 128 k-points, light settings) to 2.0 min (36 atoms, 256 k-points) on 16 vCPUs, summing to 15 min.", "r²SCAN relaxation, 4 runs (spin-polarised): from 54 s (18 atoms, 216 k-points, 6 steps) to 5.9 min (36 atoms, 120 k-points, 10 steps) on 16 vCPUs (AMD EPYC), summing to 12 min.", "r²SCAN single point with band energies (36 atoms, 256 k-points, bands at 200 k-points, spin-polarised): 3.5 min on 16 vCPUs (AMD EPYC).", "Together these used 8.3 vCPU-hours."]}}